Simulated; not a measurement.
{"formula": "C10H16MoN6", "space_group": "P-1", "property": "Bader charges", "method": {"name": "r²SCAN+rVV10, with Bader's analysis of the density", "program": "our DFT code", "known_error": "In our tests on over 100 crystals, our DFT code's and VASP's mean charges of an element differed by 0.01 e in the median, and by about 0.3 e at most, in perchlorates, where our DFT code's match a calculation with all the electrons."}, "notes": ["Sites are numbered by element in the order of the structure's list, and are given only where an element's atoms differ by 0.05 e or more.", "A Bader charge is not an oxidation state: in a salt it's usually smaller, and in an alloy it also counts how the atoms share the space.", "Our own script averages the atoms' charges, and gives any maximum of the density on a bond between two like atoms of a non-metal or metalloid to those atoms."], "caution": "The crystal's structure or ground state is in some doubt; see the notes after the results.", "structure": {"cell": {"a": 7.182, "b": 8.2, "c": 10.488, "alpha": 106.12, "beta": 104.76, "gamma": 99.05}, "sites": [["Mo", "2i", 0.1252, 0.004, 0.465], ["C", "2i", 0.0262, 0.2319, 0.8814], ["C", "2i", 0.0227, 0.5967, 0.7443], ["C", "2i", 0.1147, 0.2779, 0.2721], ["C", "2i", 0.1148, 0.7705, 0.6276], ["C", "2i", 0.2326, 0.2286, 0.7556], ["C", "2i", 0.2408, 0.2626, 0.9776], ["C", "2i", 0.3343, 0.6072, 0.6592], ["C", "2i", 0.4001, 0.7425, 0.5916], ["C", "2i", 0.4554, 0.7347, 0.1088], ["C", "2i", 0.4639, 0.7563, 0.2616], ["N", "2i", 0.0415, 0.1817, 0.7396], ["N", "2i", 0.0615, 0.2019, 0.3731], ["N", "2i", 0.1951, 0.6877, 0.7197], ["N", "2i", 0.2224, 0.8078, 0.5498], ["N", "2i", 0.323, 0.1899, 0.6604], ["N", "2i", 0.3571, 0.3122, 0.893], ["H", "2i", 0.0435, 0.5342, 0.3347], ["H", "2i", 0.0261, 0.6475, 0.0946], ["H", "2i", 0.0602, 0.5838, 0.848], ["H", "2i", 0.0789, 0.8697, 0.1059], ["H", "2i", 0.0867, 0.1748, 0.1716], ["H", "2i", 0.2712, 0.3469, 0.3095], ["H", "2i", 0.2677, 0.1409, 0.9959], ["H", "2i", 0.2751, 0.3648, 0.0784], ["H", "2i", 0.2593, 0.4776, 0.5801], ["H", "2i", 0.3287, 0.634, 0.031], ["H", "2i", 0.3865, 0.8533, 0.3028], ["H", "2i", 0.3928, 0.632, 0.2695], ["H", "2i", 0.4499, 0.6852, 0.5029], ["H", "2i", 0.4558, 0.5936, 0.7392], ["H", "2i", 0.4552, 0.8599, 0.0887], ["H", "2i", 0.4759, 0.1501, 0.3311]], "relaxed_in": "r²SCAN+rVV10", "starting_structure": "a measured one from the Crystallography Open Database"}, "values": {"mean_charges_e": {"Mo": 1.31, "C": 0.6, "N": -1.26, "H": 0.01}, "charges_of_unlike_sites_e": {"C1": 0.36, "C2": 0.33, "C3": 0.35, "C4": 1.63, "C5": 1.63, "C6": 0.35, "C7": 0.33, "C8": 0.34, "C9": 0.34, "C10": 0.35, "N1": -1.31, "N2": -1.32, "N3": -1.17, "N4": -1.31, "N5": -1.31, "N6": -1.15, "H1": 0.06, "H2": -0.01, "H3": 0.01, "H4": 0.01, "H5": -0.01, "H6": 0.01, "H7": 0.01, "H8": 0.02, "H9": 0.05, "H10": 0.04, "H11": 0.01, "H12": -0.01, "H13": 0.02, "H14": 0.01, "H15": 0.01, "H16": -0.01}, "mean_basin_volumes_Å3": {"Mo": 16.2, "C": 7.3, "N": 12.7, "H": 6.8}}, "ground_state": {"method": "r²SCAN+rVV10", "program": "our DFT code", "energy_above_hull_meV_per_atom": 215, "magnetic_order": "none"}, "notes_on_the_results": {"notes": ["The remaining notes are on the crystal's structure and ground state.", "In our tests on crystals of molecules, so narrow a gap in r²SCAN+rVV10 was typically 25 to 40% narrower than HSE06's."]}, "run_times": {"this_property": ["Our DFT code, r²SCAN+rVV10 single point with Bader charges (66 atoms, 80 k-points): 41 s on 16 vCPUs (AMD EPYC)."]}}